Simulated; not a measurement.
{"material": "amorphous SiO₂/largely crystalline HfO₂ with an oxide layer of Sr", "family": "dipole layers between amorphous silica and largely crystalline hafnia", "design": {"dopant": "Sr", "codopant": null, "share": 50}, "added_cations_1e14_per_cm2": {"Sr": 7.26}, "method": "Learned potentials made this structure. NEP89 quenched the two films, and PET-MAD relaxed them, and then, with every mass set to 25 u, melted the middle of the stack at 5000 K, held it at 3200 K for 4.5 ps, cooled it to 1400 K in 9 ps and then to 100 K, and relaxed it. r²SCAN at 500 eV (PAW, Γ point, dipole correction) then relaxed it for up to 12 steps, towards 0.12 eV/Å. Atoms tagged 0 stayed where the potentials put them, and those tagged 2 moved as one body. The undoped stacks' and crystalline oxides' values were calculated beforehand in the DFT code, with the same PAW files. A threshold shift is the vacuum step of a blank, which is the same stack with a layer of HfO₂, less this stack's.", "check_against_measurements": "This method missed its check: for six elements, differences between mean shifts were 0.32 V off, where 0.25 was allowed and predicting no change gives 0.44. That supports a large change's direction, and not its size. The other quantities are unchecked. Measured with Sr alone, in other stacks: the most negative of five caps of unknown dose (Kirsch et al., Applied Physics Letters, 2008), whose shifts were 0.25 to 0.6 V in size (Sivasubramani et al., VLSI Symposium 2007).", "limits": "There is no silicon channel, gate metal or fixed charge, and the layer was put at the interface by hand. The potentials have no explicit long-range electrostatics. PET-MAD's energies favour large dipoles more than r²SCAN's do, so it probably exaggerates differences between layers. The slab's free faces can set its gap. The melt's height is fixed by an assumed volume for each oxide, which the added thickness mostly repeats.", "note": "This is one small glass. Its step scatters from glass to glass by 0.6 to 1.2 V, depending on the layer, so only the mean of many is a prediction. A state's shares are as the DFT code divides it among the atoms, and another division would give other shares.", "zero_of_the_shifts": "The blank only adds HfO₂ to HfO₂, which should shift nothing, yet its vacuum step lies 0.26 ± 0.05 V from that of the stack with no layer, for an unknown cause. So the zero of these shifts is unsure by about that much, and those from the blank were mostly more negative than the measured ones.", "threshold_shift_of_all_cells_V": {"mean": -1.185, "standard_error": 0.085, "cells": 127, "mean_from_the_stack_with_no_layer": -0.909}, "r2SCAN": {"vacuum_step_hafnia_less_silica_eV": 0.013, "slab_gap_eV": 3.389, "highest_filled_state_shares": {"O": 0.94, "Si": 0.0, "Hf": 0.06, "Sr": 0.0}, "lowest_empty_state_shares": {"O": 0.66, "Si": 0.21, "Hf": 0.0, "Sr": 0.12}, "threshold_shift_V": -2.016, "largest_force_left_eV_per_angstrom": 0.071, "dopants": {"Sr": {"effective_coordination_number": 4.97, "oxygen_bond_angstrom": 2.529, "share_of_its_oxygens_on_Si": 0.65, "share_of_its_oxygens_on_Hf": 0.47}}, "Si_O_Si_bridges": 42, "oxygens_on_one_Si": 12, "O_O_bonds": 0}, "structure_from_the_learned_potentials": {"cell_angstrom": [10.5, 10.5, 30.0], "elements": "O O Si O Si Si Si O O O O Si O O O O O O O Si O Si O Si O Si Si O O Si O Si O O O O O Si O O Si O Si Si O O Si O O O O Si Si O O O Si O Si O O O O O O O O Si O Si Si O Hf O O Hf O Hf O O Hf O Hf O O O O O Hf Hf O O Hf O O O O Hf O O Hf O O O O O O O Hf Hf O O O O Hf O Hf O Hf Hf O O Hf Hf Hf O O Hf O O Hf O Hf O O O O Hf O Hf O O O O Sr O Sr O O O Sr Sr O O Sr O O Sr Sr Sr", "tags": "0111000110110110100101010110110110111100010001011111101100011000100111012211111112222121122112112121121111221221212222211222112122222111221121211111111111111111", "positions_angstrom": [[1.367, 3.552, 9.303], [1.698, 3.078, 11.767], [6.817, 4.96, 9.81], [4.07, 2.048, 12.124], [2.68, 0.043, 7.508], [1.785, 3.06, 7.807], [7.221, 2.867, 6.192], [3.724, 4.751, 12.137], [9.02, 9.924, 11.24], [1.906, 1.447, 7.74], [6.529, 10.112, 11.822], [5.217, 5.295, 12.342], [5.672, 4.278, 8.895], [8.844, 5.805, 13.033], [0.847, 2.957, 15.978], [3.459, 10.0, 8.854], [4.622, 0.46, 17.22], [0.466, 3.497, 6.882], [2.461, 7.602, 8.834], [3.166, 1.107, 16.797], [6.526, 1.433, 5.791], [10.108, 6.146, 12.134], [8.234, 2.994, 7.544], [7.598, 10.468, 10.653], [9.153, 5.465, 6.814], [3.13, 3.237, 12.485], [6.378, 10.31, 13.483], [6.089, 9.77, 7.025], [7.584, 1.512, 10.354], [4.344, 7.969, 14.076], [8.081, 5.749, 9.133], [10.311, 8.971, 11.04], [9.896, 2.574, 10.708], [5.876, 3.805, 6.405], [0.821, 6.605, 13.121], [9.68, 7.466, 11.196], [6.016, 5.829, 10.998], [0.646, 3.584, 10.713], [10.291, 7.312, 8.127], [7.688, 7.738, 7.602], [4.943, 3.433, 7.716], [2.632, 3.348, 14.062], [8.811, 6.591, 7.935], [9.366, 3.856, 6.662], [3.839, 0.305, 6.36], [3.802, 8.53, 10.958], [5.399, 0.698, 6.757], [2.785, 1.024, 15.194], [8.175, 2.496, 12.74], [6.008, 4.119, 13.161], [5.139, 6.702, 13.235], [8.367, 2.653, 11.149], [6.932, 2.853, 13.742], [5.242, 8.067, 8.815], [7.617, 3.975, 10.749], [0.604, 1.425, 13.844], [3.756, 8.474, 9.386], [8.5, 3.417, 5.272], [6.584, 8.789, 8.192], [7.583, 9.496, 14.134], [0.12, 5.066, 11.068], [1.533, 9.385, 7.212], [3.312, 3.668, 7.505], [7.314, 9.8, 9.241], [5.0, 9.42, 13.676], [0.505, 9.265, 9.604], [5.182, 1.82, 7.947], [1.174, 8.122, 13.631], [6.185, 1.366, 13.914], [1.645, 2.169, 14.769], [1.046, 8.33, 8.39], [0.806, 9.133, 12.319], [8.453, 9.616, 23.193], [4.955, 0.552, 24.72], [8.582, 6.836, 20.794], [1.631, 0.301, 19.582], [1.506, 9.36, 21.114], [5.135, 5.101, 19.196], [8.324, 9.358, 20.967], [5.023, 9.303, 21.038], [10.38, 2.992, 20.548], [10.201, 5.484, 22.912], [1.449, 4.365, 23.197], [3.203, 0.228, 22.909], [3.202, 5.476, 22.902], [6.767, 6.447, 19.125], [10.203, 0.234, 22.901], [7.513, 3.268, 15.148], [1.6, 3.885, 17.752], [6.703, 6.952, 24.294], [1.451, 0.55, 24.722], [5.126, 5.299, 17.277], [4.909, 10.265, 19.187], [1.449, 2.993, 24.671], [1.433, 4.196, 21.153], [4.476, 7.543, 15.579], [4.948, 2.994, 24.675], [8.718, 5.65, 18.908], [3.201, 2.95, 22.715], [1.231, 2.31, 19.033], [7.004, 2.775, 20.61], [8.45, 5.804, 24.728], [3.182, 9.057, 19.042], [10.298, 9.855, 19.188], [1.412, 7.019, 20.12], [1.339, 1.557, 21.198], [10.202, 8.207, 22.714], [6.702, 8.205, 22.71], [6.78, 7.865, 20.591], [10.203, 6.954, 24.299], [4.952, 5.803, 24.716], [4.713, 6.705, 20.456], [10.203, 2.958, 22.714], [8.535, 4.087, 21.052], [3.203, 6.949, 24.29], [3.202, 8.202, 22.706], [10.204, 1.701, 24.295], [6.704, 0.233, 22.903], [6.703, 1.699, 24.299], [2.966, 2.933, 20.621], [10.258, 4.29, 18.82], [8.454, 0.551, 24.721], [1.452, 9.616, 23.192], [3.203, 1.699, 24.299], [10.188, 8.102, 20.465], [5.0, 3.719, 20.952], [8.452, 8.246, 24.667], [3.077, 7.872, 20.658], [4.952, 8.244, 24.664], [8.454, 2.992, 24.669], [4.952, 4.361, 23.196], [6.703, 5.48, 22.905], [8.453, 4.368, 23.199], [3.601, 1.149, 19.861], [6.659, 9.087, 18.873], [9.748, 7.344, 18.61], [1.455, 8.244, 24.665], [4.954, 9.615, 23.193], [6.412, 1.14, 19.513], [8.298, 0.039, 19.103], [1.454, 5.803, 24.723], [8.794, 1.686, 20.182], [6.697, 2.954, 22.718], [1.647, 5.582, 16.718], [1.31, 7.9, 17.37], [3.166, 4.329, 19.112], [7.408, 7.646, 12.403], [8.354, 5.704, 16.979], [6.813, 3.855, 18.982], [0.479, 8.564, 14.976], [9.561, 0.168, 15.223], [6.554, 7.309, 16.888], [1.962, 0.29, 17.516], [3.279, 2.729, 17.035], [6.402, 2.322, 17.084], [2.8, 8.173, 13.639], [8.24, 0.592, 17.247], [3.672, 5.131, 15.528], [9.562, 4.708, 15.283], [3.061, 10.444, 12.143]]}, "structure_after_r2SCAN": {"cell_angstrom": [10.5, 10.5, 30.0], "elements": "O O Si O Si Si Si O O O O Si O O O O O O O Si O Si O Si O Si Si O O Si O Si O O O O O Si O O Si O Si Si O O Si O O O O Si Si O O O Si O Si O O O O O O O O Si O Si Si O Hf O O Hf O Hf O O Hf O Hf O O O O O Hf Hf O O Hf O O O O Hf O O Hf O O O O O O O Hf Hf O O O O Hf O Hf O Hf Hf O O Hf Hf Hf O O Hf O O Hf O Hf O O O O Hf O Hf O O O O Sr O Sr O O O Sr Sr O O Sr O O Sr Sr Sr", "tags": "0111000110110110100101010110110110111100010001011111101100011000100111012211111112222121122112112121121111221221212222211222112122222111221121211111111111111111", "positions_angstrom": [[1.367, 3.552, 9.303], [1.902, 3.067, 11.76], [6.877, 4.885, 9.816], [4.273, 2.001, 12.037], [2.68, 0.043, 7.508], [1.785, 3.06, 7.807], [7.221, 2.867, 6.192], [3.912, 4.698, 12.288], [9.058, 9.729, 11.273], [1.906, 1.447, 7.74], [6.616, 10.014, 11.884], [5.41, 5.234, 12.453], [5.672, 4.278, 8.895], [9.066, 5.784, 13.182], [1.093, 2.544, 15.972], [3.459, 10.0, 8.854], [4.98, 0.178, 17.223], [0.466, 3.497, 6.882], [2.461, 7.602, 8.834], [3.523, 0.807, 16.785], [6.526, 1.433, 5.791], [10.284, 6.058, 12.201], [8.234, 2.994, 7.544], [7.664, 10.355, 10.694], [9.153, 5.465, 6.814], [3.332, 3.155, 12.499], [6.574, 10.254, 13.551], [6.089, 9.77, 7.025], [7.729, 1.4, 10.437], [4.531, 7.882, 14.179], [8.081, 5.749, 9.133], [10.419, 8.87, 11.071], [10.057, 2.431, 10.776], [5.876, 3.805, 6.405], [1.092, 6.493, 13.065], [9.85, 7.341, 11.216], [6.171, 5.712, 11.075], [0.765, 3.492, 10.765], [10.291, 7.312, 8.127], [7.688, 7.738, 7.602], [4.943, 3.433, 7.716], [2.879, 3.138, 14.09], [8.811, 6.591, 7.935], [9.366, 3.856, 6.662], [3.839, 0.305, 6.36], [3.796, 8.534, 10.954], [5.399, 0.698, 6.757], [3.171, 0.768, 15.167], [8.354, 2.526, 12.758], [6.205, 4.085, 13.314], [5.359, 6.67, 13.287], [8.513, 2.578, 11.162], [7.15, 2.795, 13.822], [5.242, 8.067, 8.815], [7.755, 3.851, 10.625], [1.077, 1.087, 13.735], [3.756, 8.474, 9.386], [8.5, 3.417, 5.272], [6.584, 8.789, 8.192], [7.848, 9.51, 14.147], [0.16, 4.925, 11.146], [1.533, 9.385, 7.212], [3.312, 3.668, 7.505], [7.314, 9.8, 9.241], [5.238, 9.326, 13.843], [0.505, 9.265, 9.604], [5.182, 1.82, 7.947], [1.39, 8.002, 13.623], [6.364, 1.323, 13.934], [1.986, 1.881, 14.765], [1.046, 8.33, 8.39], [0.938, 9.015, 12.332], [8.817, 9.304, 23.225], [5.319, 0.24, 24.753], [8.95, 6.559, 20.819], [1.974, 0.005, 19.575], [1.864, 9.074, 21.133], [5.451, 4.815, 19.252], [8.678, 9.067, 20.992], [5.379, 9.016, 21.054], [10.718, 2.7, 20.571], [10.564, 5.172, 22.944], [1.812, 4.053, 23.229], [3.567, -0.084, 22.941], [3.565, 5.164, 22.935], [7.103, 6.141, 19.198], [10.567, -0.079, 22.933], [7.793, 3.115, 15.224], [1.911, 3.544, 17.787], [7.066, 6.64, 24.326], [1.814, 0.238, 24.754], [5.368, 5.137, 17.349], [5.256, 9.977, 19.214], [1.812, 2.68, 24.704], [1.783, 3.882, 21.169], [4.607, 7.357, 15.656], [5.311, 2.682, 24.708], [9.065, 5.389, 18.964], [3.564, 2.638, 22.747], [1.468, 1.961, 18.993], [7.347, 2.497, 20.638], [8.813, 5.492, 24.76], [3.54, 8.767, 19.052], [10.645, 9.561, 19.213], [1.785, 6.725, 20.148], [1.711, 1.267, 21.185], [10.565, 7.895, 22.747], [7.065, 7.893, 22.743], [7.134, 7.582, 20.635], [10.566, 6.642, 24.332], [5.316, 5.49, 24.749], [5.039, 6.407, 20.499], [10.567, 2.645, 22.746], [8.881, 3.804, 21.059], [3.566, 6.637, 24.322], [3.566, 7.889, 22.738], [10.567, 1.388, 24.327], [7.067, -0.079, 22.936], [7.066, 1.386, 24.331], [3.324, 2.624, 20.675], [10.58, 3.995, 18.831], [8.817, 0.238, 24.753], [1.816, 9.303, 23.225], [3.566, 1.387, 24.332], [10.562, 7.816, 20.498], [5.347, 3.43, 20.99], [8.815, 7.934, 24.699], [3.43, 7.6, 20.692], [5.315, 7.932, 24.697], [8.818, 2.68, 24.701], [5.315, 4.049, 23.228], [7.066, 5.168, 22.937], [8.816, 4.055, 23.231], [3.94, 0.869, 19.833], [7.012, 8.798, 18.894], [10.14, 7.047, 18.646], [1.818, 7.932, 24.698], [5.317, 9.303, 23.225], [6.756, 0.848, 19.555], [8.649, -0.245, 19.161], [1.818, 5.491, 24.755], [9.128, 1.397, 20.231], [7.061, 2.642, 22.75], [1.867, 5.212, 16.677], [1.68, 7.597, 17.395], [3.488, 3.984, 19.12], [7.628, 7.594, 12.522], [8.648, 5.49, 17.041], [7.108, 3.554, 18.994], [0.689, 8.368, 14.989], [9.934, 0.029, 15.306], [6.808, 7.04, 16.98], [2.322, -0.025, 17.486], [3.586, 2.435, 17.018], [6.762, 2.01, 17.128], [3.013, 8.13, 13.664], [8.602, 0.35, 17.31], [3.972, 4.881, 15.572], [9.912, 4.522, 15.405], [3.199, 10.406, 12.312]]}, "run_times": ["melt and quench of 2 cells with the learned potential PET-MAD, 64 runs (160 atoms): 2,060 to 5,392 s each on 4 vCPUs (AMD EPYC, Intel Xeon).", "r²SCAN relaxation, 127 runs (160 atoms): 83 to 706 s each on 16 vCPUs (AMD EPYC, Intel Xeon).", "HSE06 single point, 4 runs (160 atoms): 406 to 810 s each on 16 vCPUs (AMD EPYC, Intel Xeon)."]}